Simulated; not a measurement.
{"series": "Responses to fields and strains: AlN with 12 X on cation sites and 12 Ge on cation sites, in a cell of 48 formula units, stress-free", "what_changes": "the element X", "about": "These values are gathered from the members' own records, and the series may have further members that aren't given here. A pair of members is compared in the methods that have both. The methods disagree on it if two put it in opposite orders, each by more than any stated margin, and it's otherwise too close to tell if one is within that margin. Signs are counted likewise. A percentage is null where the mean size is within the margin. Agreement between methods doesn't show that they're right.", "quantities": [{"quantity": "the wurtzite phase's static permittivity along c", "methods_and_checks": ["DFT, for one domain at 0 K, from structures that the learned potential PET-MAD proposed. Each functional has its own relaxations. Against measurements, the static permittivity of stress-free cells in r²SCAN+rVV10 had errors of −35 to +15% (9 values) in AlN and its alloys."], "members": [{"member": "Be", "r²SCAN+rVV10": 10.26, "r²SCAN": 10.31, "PBEsol": 10.91, "LDA": 10.57, "HSE06": 10.15}, {"member": "Mg", "r²SCAN+rVV10": 9.64, "r²SCAN": 9.68, "PBEsol": 10.37, "LDA": 10.05, "HSE06": 9.53}, {"member": "Ca", "r²SCAN+rVV10": 11.33, "r²SCAN": 11.38, "PBEsol": 12.12, "LDA": 11.82, "HSE06": 11.1}, {"member": "Sr", "r²SCAN+rVV10": 12.87, "r²SCAN": 13.23, "PBEsol": 13.67, "LDA": 13.19, "HSE06": 12.97}, {"member": "Zn", "r²SCAN+rVV10": 10.2, "r²SCAN": 10.26, "PBEsol": 10.96, "LDA": 10.57, "HSE06": 10.01}], "agreement": {"margin": 0.05, "all methods": {"on_each_member's_sign": {"agree": 5, "disagree": 0}, "on_each_pair's_order": {"agree": 9, "disagree": 0, "too_close_to_tell": 1}}, "r²SCAN against r²SCAN+rVV10": {"on_each_member's_sign": {"agree": 5, "disagree": 0}, "on_each_pair's_order": {"agree": 9, "disagree": 0, "too_close_to_tell": 1}, "mean_difference": 0.112, "mean_absolute_difference_as_percent_of_the_mean_size": 1.0, "mean_absolute_difference_in_changes_between_members_as_percent_of_their_mean_size": 8.6}, "PBEsol against r²SCAN+rVV10": {"on_each_member's_sign": {"agree": 5, "disagree": 0}, "on_each_pair's_order": {"agree": 9, "disagree": 0, "too_close_to_tell": 1}, "mean_difference": 0.746, "mean_absolute_difference_as_percent_of_the_mean_size": 6.9, "mean_absolute_difference_in_changes_between_members_as_percent_of_their_mean_size": 4.7}, "LDA against r²SCAN+rVV10": {"on_each_member's_sign": {"agree": 5, "disagree": 0}, "on_each_pair's_order": {"agree": 9, "disagree": 0, "too_close_to_tell": 1}, "mean_difference": 0.38, "mean_absolute_difference_as_percent_of_the_mean_size": 3.5, "mean_absolute_difference_in_changes_between_members_as_percent_of_their_mean_size": 5.9}, "HSE06 against r²SCAN+rVV10": {"on_each_member's_sign": {"agree": 5, "disagree": 0}, "on_each_pair's_order": {"agree": 10, "disagree": 0}, "mean_difference": -0.108, "mean_absolute_difference_as_percent_of_the_mean_size": 1.4, "mean_absolute_difference_in_changes_between_members_as_percent_of_their_mean_size": 9.7}}}, {"quantity": "the wurtzite phase's e33, in C/m²", "methods_and_checks": ["DFT, for one domain at 0 K, from structures that the learned potential PET-MAD proposed. Each functional has its own relaxations. Against measurements, the constants e of stress-free cells in r²SCAN+rVV10 had errors of −13 to +24% (14 values) in AlN and its alloys."], "members": [{"member": "Be", "r²SCAN+rVV10": 0.96, "r²SCAN": 0.89, "PBEsol": 1.05, "LDA": 1.13, "HSE06": 0.99}, {"member": "Mg", "r²SCAN+rVV10": 1.28, "r²SCAN": 1.22, "PBEsol": 1.31, "LDA": 1.38, "HSE06": 1.28}, {"member": "Ca", "r²SCAN+rVV10": 1.36, "r²SCAN": 1.29, "PBEsol": 1.42, "LDA": 1.52, "HSE06": 1.33}, {"member": "Sr", "r²SCAN+rVV10": 0.73, "r²SCAN": 0.62, "PBEsol": 0.86, "LDA": 0.93, "HSE06": 0.65}, {"member": "Zn", "r²SCAN+rVV10": 0.96, "r²SCAN": 0.9, "PBEsol": 0.98, "LDA": 1.04, "HSE06": 0.97}], "agreement": {"margin": 0.015, "all methods": {"on_each_member's_sign": {"agree": 5, "disagree": 0}, "on_each_pair's_order": {"agree": 9, "disagree": 0, "too_close_to_tell": 1}}, "r²SCAN against r²SCAN+rVV10": {"on_each_member's_sign": {"agree": 5, "disagree": 0}, "on_each_pair's_order": {"agree": 9, "disagree": 0, "too_close_to_tell": 1}, "mean_difference": -0.074, "mean_absolute_difference_as_percent_of_the_mean_size": 7.0, "mean_absolute_difference_in_changes_between_members_as_percent_of_their_mean_size": 7.0}, "PBEsol against r²SCAN+rVV10": {"on_each_member's_sign": {"agree": 5, "disagree": 0}, "on_each_pair's_order": {"agree": 9, "disagree": 0, "too_close_to_tell": 1}, "mean_difference": 0.066, "mean_absolute_difference_as_percent_of_the_mean_size": 6.2, "mean_absolute_difference_in_changes_between_members_as_percent_of_their_mean_size": 17.7}, "LDA against r²SCAN+rVV10": {"on_each_member's_sign": {"agree": 5, "disagree": 0}, "on_each_pair's_order": {"agree": 9, "disagree": 0, "too_close_to_tell": 1}, "mean_difference": 0.142, "mean_absolute_difference_as_percent_of_the_mean_size": 13.4, "mean_absolute_difference_in_changes_between_members_as_percent_of_their_mean_size": 19.6}, "HSE06 against r²SCAN+rVV10": {"on_each_member's_sign": {"agree": 5, "disagree": 0}, "on_each_pair's_order": {"agree": 9, "disagree": 0, "too_close_to_tell": 1}, "mean_difference": -0.014, "mean_absolute_difference_as_percent_of_the_mean_size": 2.8, "mean_absolute_difference_in_changes_between_members_as_percent_of_their_mean_size": 16.5}}}, {"quantity": "the wurtzite phase's d33 with its plane clamped, in pm/V", "methods_and_checks": ["DFT, for one domain at 0 K, from structures that the learned potential PET-MAD proposed. Each functional has its own relaxations. Against measurements, the constants d of stress-free cells in r²SCAN+rVV10 had errors of −22 to +28% (9 values) in AlN and its alloys."], "members": [{"member": "Be", "r²SCAN+rVV10": 2.36, "r²SCAN": 2.23, "PBEsol": 2.78, "LDA": 2.84, "HSE06": 2.46}, {"member": "Mg", "r²SCAN+rVV10": 3.9, "r²SCAN": 3.76, "PBEsol": 4.33, "LDA": 4.32, "HSE06": 3.92}, {"member": "Ca", "r²SCAN+rVV10": 5.39, "r²SCAN": 5.16, "PBEsol": 6.07, "LDA": 6.22, "HSE06": 5.21}, {"member": "Sr", "r²SCAN+rVV10": 2.9, "r²SCAN": 2.52, "PBEsol": 3.68, "LDA": 3.74, "HSE06": 2.6}, {"member": "Zn", "r²SCAN+rVV10": 2.52, "r²SCAN": 2.39, "PBEsol": 2.74, "LDA": 2.74, "HSE06": 2.58}], "agreement": {"margin": 0.05, "all methods": {"on_each_member's_sign": {"agree": 5, "disagree": 0}, "on_each_pair's_order": {"agree": 8, "disagree": 1, "too_close_to_tell": 1}}, "r²SCAN against r²SCAN+rVV10": {"on_each_member's_sign": {"agree": 5, "disagree": 0}, "on_each_pair's_order": {"agree": 10, "disagree": 0}, "mean_difference": -0.202, "mean_absolute_difference_as_percent_of_the_mean_size": 5.9, "mean_absolute_difference_in_changes_between_members_as_percent_of_their_mean_size": 8.1}, "PBEsol against r²SCAN+rVV10": {"on_each_member's_sign": {"agree": 5, "disagree": 0}, "on_each_pair's_order": {"agree": 9, "disagree": 0, "too_close_to_tell": 1}, "mean_difference": 0.506, "mean_absolute_difference_as_percent_of_the_mean_size": 14.8, "mean_absolute_difference_in_changes_between_members_as_percent_of_their_mean_size": 18.5}, "LDA against r²SCAN+rVV10": {"on_each_member's_sign": {"agree": 5, "disagree": 0}, "on_each_pair's_order": {"agree": 9, "disagree": 1}, "mean_difference": 0.558, "mean_absolute_difference_as_percent_of_the_mean_size": 16.3, "mean_absolute_difference_in_changes_between_members_as_percent_of_their_mean_size": 22.2}, "HSE06 against r²SCAN+rVV10": {"on_each_member's_sign": {"agree": 5, "disagree": 0}, "on_each_pair's_order": {"agree": 9, "disagree": 0, "too_close_to_tell": 1}, "mean_difference": -0.06, "mean_absolute_difference_as_percent_of_the_mean_size": 3.9, "mean_absolute_difference_in_changes_between_members_as_percent_of_their_mean_size": 14.0}}}, {"quantity": "the wurtzite phase's thickness coupling kt², in %", "methods_and_checks": ["DFT, for one domain at 0 K, from structures that the learned potential PET-MAD proposed. Each functional has its own relaxations. Against measurements, the coupling of stress-free cells in r²SCAN+rVV10 had errors of −4 to +94% (7 values) in AlN and its alloys."], "members": [{"member": "Be", "r²SCAN+rVV10": 2.4, "r²SCAN": 2.1, "PBEsol": 2.9, "LDA": 3.3, "HSE06": 2.6}, {"member": "Mg", "r²SCAN+rVV10": 5.5, "r²SCAN": 5.1, "PBEsol": 5.8, "LDA": 6.3, "HSE06": 5.6}, {"member": "Ca", "r²SCAN+rVV10": 6.8, "r²SCAN": 6.2, "PBEsol": 7.4, "LDA": 8.3, "HSE06": 6.6}, {"member": "Sr", "r²SCAN+rVV10": 1.8, "r²SCAN": 1.3, "PBEsol": 2.5, "LDA": 2.9, "HSE06": 1.4}, {"member": "Zn", "r²SCAN+rVV10": 2.6, "r²SCAN": 2.3, "PBEsol": 2.7, "LDA": 3.0, "HSE06": 2.7}], "agreement": {"margin": 0.15, "all methods": {"on_each_member's_sign": {"agree": 5, "disagree": 0}, "on_each_pair's_order": {"agree": 8, "disagree": 1, "too_close_to_tell": 1}}, "r²SCAN against r²SCAN+rVV10": {"on_each_member's_sign": {"agree": 5, "disagree": 0}, "on_each_pair's_order": {"agree": 10, "disagree": 0}, "mean_difference": -0.42, "mean_absolute_difference_as_percent_of_the_mean_size": 11.0, "mean_absolute_difference_in_changes_between_members_as_percent_of_their_mean_size": 6.1}, "PBEsol against r²SCAN+rVV10": {"on_each_member's_sign": {"agree": 5, "disagree": 0}, "on_each_pair's_order": {"agree": 9, "disagree": 1}, "mean_difference": 0.44, "mean_absolute_difference_as_percent_of_the_mean_size": 11.5, "mean_absolute_difference_in_changes_between_members_as_percent_of_their_mean_size": 11.5}, "LDA against r²SCAN+rVV10": {"on_each_member's_sign": {"agree": 5, "disagree": 0}, "on_each_pair's_order": {"agree": 8, "disagree": 1, "too_close_to_tell": 1}, "mean_difference": 0.94, "mean_absolute_difference_as_percent_of_the_mean_size": 24.6, "mean_absolute_difference_in_changes_between_members_as_percent_of_their_mean_size": 19.1}, "HSE06 against r²SCAN+rVV10": {"on_each_member's_sign": {"agree": 5, "disagree": 0}, "on_each_pair's_order": {"agree": 9, "disagree": 0, "too_close_to_tell": 1}, "mean_difference": -0.04, "mean_absolute_difference_as_percent_of_the_mean_size": 5.2, "mean_absolute_difference_in_changes_between_members_as_percent_of_their_mean_size": 11.5}}}, {"quantity": "the wurtzite phase's C33, in GPa", "methods_and_checks": ["DFT, for one domain at 0 K, from structures that the learned potential PET-MAD proposed. Each functional has its own relaxations. Against measurements, the stiffness of stress-free cells in r²SCAN+rVV10 had errors of −16 to +14% (19 values) in AlN and its alloys."], "members": [{"member": "Be", "r²SCAN+rVV10": 404.0, "r²SCAN": 401.0, "PBEsol": 377.0, "LDA": 397.0, "HSE06": 402.0}, {"member": "Mg", "r²SCAN+rVV10": 327.0, "r²SCAN": 326.0, "PBEsol": 303.0, "LDA": 319.0, "HSE06": 327.0}, {"member": "Ca", "r²SCAN+rVV10": 252.0, "r²SCAN": 251.0, "PBEsol": 233.0, "LDA": 244.0, "HSE06": 254.0}, {"member": "Sr", "r²SCAN+rVV10": 251.0, "r²SCAN": 247.0, "PBEsol": 234.0, "LDA": 248.0, "HSE06": 249.0}, {"member": "Zn", "r²SCAN+rVV10": 380.0, "r²SCAN": 377.0, "PBEsol": 357.0, "LDA": 379.0, "HSE06": 375.0}], "agreement": {"margin": 1.5, "all methods": {"on_each_member's_sign": {"agree": 5, "disagree": 0}, "on_each_pair's_order": {"agree": 9, "disagree": 1}}, "r²SCAN against r²SCAN+rVV10": {"on_each_member's_sign": {"agree": 5, "disagree": 0}, "on_each_pair's_order": {"agree": 9, "disagree": 0, "too_close_to_tell": 1}, "mean_difference": -2.4, "mean_absolute_difference_as_percent_of_the_mean_size": 0.7, "mean_absolute_difference_in_changes_between_members_as_percent_of_their_mean_size": 1.8}, "PBEsol against r²SCAN+rVV10": {"on_each_member's_sign": {"agree": 5, "disagree": 0}, "on_each_pair's_order": {"agree": 9, "disagree": 0, "too_close_to_tell": 1}, "mean_difference": -22.0, "mean_absolute_difference_as_percent_of_the_mean_size": 6.8, "mean_absolute_difference_in_changes_between_members_as_percent_of_their_mean_size": 5.8}, "LDA against r²SCAN+rVV10": {"on_each_member's_sign": {"agree": 5, "disagree": 0}, "on_each_pair's_order": {"agree": 9, "disagree": 0, "too_close_to_tell": 1}, "mean_difference": -5.4, "mean_absolute_difference_as_percent_of_the_mean_size": 1.7, "mean_absolute_difference_in_changes_between_members_as_percent_of_their_mean_size": 4.4}, "HSE06 against r²SCAN+rVV10": {"on_each_member's_sign": {"agree": 5, "disagree": 0}, "on_each_pair's_order": {"agree": 9, "disagree": 0, "too_close_to_tell": 1}, "mean_difference": -1.4, "mean_absolute_difference_as_percent_of_the_mean_size": 0.7, "mean_absolute_difference_in_changes_between_members_as_percent_of_their_mean_size": 3.7}}}]}